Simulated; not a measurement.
{"formula": "Cs2S2O8", "space_group": "P2_1/c", "property": "dielectric response", "method": {"name": "r²SCAN perturbation theory, at 0 K", "program": "dft", "known_error": "In our tests against measurements, in r²SCAN, electronic permittivities of main-group and closed-shell compounds were typically 4% too high (65 crystals), and static ones under 20 were 4% off (85, mostly measured at room temperature)."}, "notes": ["The indices and the reflectance, at normal incidence, hold well below the gap and above the vibrations, and the polarisability is by Clausius and Mossotti's relation. A single permittivity is a mean over directions, and the single index and the reflectance follow from the mean electronic permittivity. The principal indices are listed lowest first, and the birefringence is their spread.", "Tensors have x along a and y in the plane of a and b, and a Born tensor is that of the atom at its site's listed position, with a row for each direction of the field. An element's sites are numbered in the structure's order.", "The listed frequencies are harmonic, at Γ and transverse, with each degenerate set given once. Stability away from Γ wasn't calculated.", "The remaining notes are on the crystal's structure and ground state.", "The gap in r²SCAN is typically 20 to 30% too narrow, by our tests."], "caution": "The crystal's structure or ground state is in some doubt; see the notes after the results.", "structure": {"cell": {"a": 6.466, "b": 8.428, "c": 9.923, "beta": 125.42}, "sites": [["Cs", "4e", 0.0871, 0.1232, 0.354], ["S", "4e", 0.4256, 0.6353, 0.6343], ["O", "4e", 0.2536, 0.5766, 0.6707], ["O", "4e", 0.3097, 0.1448, 0.7264], ["O", "4e", 0.3374, 0.7286, 0.025], ["O", "4e", 0.4117, 0.0184, 0.0231]], "relaxed_in": "r²SCAN", "starting_structure": "a calculated one from the Materials Project"}, "values": {"static_permittivity": 5.45, "electronic_permittivity": 2.34, "ionic_permittivity": 3.11, "refractive_index": 1.53, "principal_refractive_indices": [1.502, 1.502, 1.587], "birefringence": 0.085, "reflectance_below_the_gap": 0.044, "electronic_polarisability_Å3_per_formula_unit": 16.3, "static_permittivity_tensor": [[5.38, 0, -0.09], [0, 5.43, 0], [-0.09, 0, 5.56]], "electronic_permittivity_tensor": [[2.47, 0, -0.11], [0, 2.26, 0], [-0.11, 0, 2.31]], "born_charges_e": [{"site": "Cs", "mean": 1.37, "tensor": [[1.41, -0.02, -0.04], [0.06, 1.34, 0.03], [-0.01, 0.09, 1.36]]}, {"site": "S", "mean": 3.21, "tensor": [[3.18, -0.45, -0.1], [0.07, 3.18, 0.01], [0.13, 0.22, 3.26]]}, {"site": "O1", "mean": -1.26, "tensor": [[-1.89, -0.2, 0.33], [-0.15, -0.99, 0.03], [0.35, 0.06, -0.91]]}, {"site": "O2", "mean": -1.29, "tensor": [[-1.26, -0.06, -0.33], [0.12, -0.93, 0.05], [-0.56, -0.02, -1.68]]}, {"site": "O3", "mean": -1.24, "tensor": [[-0.93, -0.16, -0.08], [0.05, -1.55, -0.54], [-0.04, -0.34, -1.24]]}, {"site": "O4", "mean": -0.78, "tensor": [[-0.51, -0.43, 0.22], [-0.22, -1.05, 0.39], [0.12, 0.49, -0.8]]}], "infrared_active_frequencies_cm-1": [35, 45, 45, 57, 57, 69, 75, 85, 88, 93, 94, 115, 119, 137, 139, 384, 384, 427, 427, 545, 545, 552, 555, 576, 578, 654, 661, 1048, 1049, 1253, 1258, 1286, 1290], "permittivity_that_each_adds": [0.0, 0.15, 0.06, 0.41, 0.46, 0.35, 0.04, 0.13, 0.17, 0.22, 0.5, 0.04, 0.11, 0.0, 0.07, 0.0, 0.0, 0.01, 0.0, 0.02, 0.02, 0.01, 0.01, 0.01, 0.02, 0.08, 0.09, 0.01, 0.01, 0.05, 0.01, 0.02, 0.04], "other_optical_frequencies_cm-1": [35, 46, 48, 57, 60, 62, 77, 82, 84, 99, 107, 112, 173, 175, 206, 206, 306, 309, 414, 414, 541, 547, 554, 559, 621, 629, 741, 743, 833, 835, 1071, 1073, 1246, 1271, 1293, 1311], "highest_polar_longitudinal_frequency_cm-1": 1324}, "ground_state": {"method": "r²SCAN", "program": "dft", "energy_above_hull_meV_per_atom": 66, "magnetic_order": "none"}, "notes_on_the_results": {"notes": ["Of the 3.11 that the ions add to the mean permittivity, 0.50 comes from the vibration at 94 cm⁻¹ (kinetic energy 48% O, 37% Cs and 15% S), 0.46 from that at 57 cm⁻¹ (55% Cs and 38% O) and 0.41 from that at 57 cm⁻¹ (64% O, 20% Cs and 16% S). The lowest vibration that adds 0.1 or more is at 45 cm⁻¹ (79% O and 13% S), and adds 0.15. The polar vibrations' mean frequency, weighted by what each adds and taken over inverse squares, is 73 cm⁻¹.", "The lowest optical vibration's kinetic energy is 49% O, 39% Cs and 12% S, and the highest one's 54% O and 46% S.", "The structure's symmetry forbids piezoelectricity.", "The remaining notes are on the crystal's structure and ground state.", "Learned potentials relaxed some other structures of this formula and put them higher, and DFT didn't calculate them, so one may still be lower."]}, "run_times": {"this_property": ["r²SCAN DFPT Γ-point phonons, permittivity and Born charges with their ground state (24 atoms, 24 k-points, further k-points of its own for the field's response): 62 s on 16 vCPUs (Intel Xeon)."]}}